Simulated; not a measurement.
{"formula": "Ba2CuAuP2", "space_group": "P-6m2", "property": "plasma frequency and Fermi velocity", "method": {"name": "r²SCAN+rVV10", "program": "The DFT code and BoltzTraP2 26.3.1", "known_error": "In our tests on 28 metals, its plasma frequencies missed the measured ones by 13% in the median and were mostly too high, most of all in the magnets Fe and FeSn, at 1.7 and 2.6 times the measured."}, "notes": ["BoltzTraP2 interpolated the bands from 1859 irreducible k-points. The sums over the Fermi surface are at 300 K, without spin–orbit coupling. The plasma frequency is Drude's, unscreened. All electrons are taken to have one mean free path λ, which isn't calculated. Correlations that make electrons heavier are left out."], "structure": {"cell": {"a": 4.296, "c": 9.117}, "sites": [["Ba", "2g", 0, 0, 0.2455], ["Cu", "1c", "1/3", "2/3", 0], ["Au", "1f", "2/3", "1/3", 0.5], ["P", "1d", "1/3", "2/3", 0.5], ["P", "1e", "2/3", "1/3", 0]], "relaxed_in": "r²SCAN+rVV10", "starting_structure": "a calculated one from the Open Quantum Materials Database"}, "values": {"plasma_frequency_eV": 1.72, "rms_fermi_velocity_1e5_m_per_s": 4.65, "resistivity_times_mean_free_path_1e-16_ohm_m2": 81.2, "lowest_plasma_frequency_eV": 0.97, "highest_plasma_frequency_eV": 1.99, "resistivity_times_mean_free_path_along_best_axis_1e-16_ohm_m2": 63.6, "resistivity_times_mean_free_path_along_worst_axis_1e-16_ohm_m2": 182}, "ground_state": {"method": "r²SCAN+rVV10", "program": "dft", "energy_above_hull_meV_per_atom": 15, "magnetic_order": "none"}, "notes_on_the_results": {"notes": ["The plasma frequency is 1.99 eV in the ab plane and 0.97 along c, with a root mean square of 1.72. On their own k-mesh, these sums have 0.13 states per eV and atom at the Fermi level.", "The resistivity times λ is 63.6 × 10⁻¹⁶ Ω m² in the ab plane and 182 along c, with a harmonic mean of 81.2."]}, "run_times": {"this_property": ["r²SCAN+rVV10 single point with band energies, 2 runs (6 atoms, 405 k-points): 17 s (bands at 48 k-points) and 19 s (bands at 135 k-points) on 4 vCPUs (AMD EPYC).", "r²SCAN+rVV10 single point with band energies, 7 runs (6 atoms, 405 k-points): from 9 s (bands at 288 k-points) to 27 s (bands at 1,859 k-points) on 16 vCPUs (AMD EPYC), summing to 1.8 min.", "BoltzTraP2, band interpolation and Boltzmann transport, 5 runs (6 atoms, 6 bands): from 4 s (48 irreducible k-points) to 27 s (1,859 irreducible k-points) on 4 vCPUs (AMD EPYC), summing to 46 s.", "Together these used 34 vCPU-minutes."]}}